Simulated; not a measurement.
{"formula": "C9H12BrN3O4S", "space_group": "P-1", "property": "spin–orbit splittings at the band edges", "method": {"name": "r²SCAN with spin–orbit coupling", "program": "dft", "known_error": "In our tests on 11 semiconductors with no atom heavier than tellurium, r²SCAN's split-off energies were typically 5% under the measured ones (in Carrier and Wei, arXiv:cond-mat/0403409), while its gaps are usually too narrow, and its spin splittings have had only one test against measurement (Sakano et al., arXiv:1205.3005)."}, "notes": ["The bands, and so the gap, were made self-consistent with spin–orbit coupling, with no atom moved.", "The crystal has an inversion, which with time reversal keeps every level twofold, so no band's spins are split.", "Coordinates of k are in the reciprocal axes of the conventional cell.", "The remaining notes are on the crystal's structure and ground state.", "In a crystal of molecules, the gap in r²SCAN+rVV10 was typically 35 to 45% narrower than by G₀W₀ in our tests."], "values": {"r²SCAN_gap_without_the_coupling_eV": 2.8, "r²SCAN_gap_with_the_coupling_eV": 2.8, "valence_top_at": "Γ", "conduction_bottom_at": "zone-boundary point k = (0.5, 0, 0)", "valence_spin_splitting_meV": 0, "valence_spin_splitting_coefficient_α_eV_Å": 0, "conduction_spin_splitting_meV": 0, "conduction_spin_splitting_coefficient_α_eV_Å": 0}, "structure": {"cell": {"a": 6.293, "b": 9.404, "c": 10.718, "alpha": 91.22, "beta": 102.76, "gamma": 107.41}, "sites": [["C", "2i", 0.0429, 0.1571, 0.4104], ["C", "2i", 0.1039, 0.6565, 0.6308], ["C", "2i", 0.1614, 0.9625, 0.9052], ["C", "2i", 0.1769, 0.7316, 0.5312], ["C", "2i", 0.2304, 0.3367, 0.8343], ["C", "2i", 0.2634, 0.7365, 0.964], ["C", "2i", 0.3303, 0.693, 0.4667], ["C", "2i", 0.4295, 0.7558, 0.3736], ["C", "2i", 0.4225, 0.316, 0.6755], ["H", "2i", 0.0177, 1.0044, 0.8701], ["H", "2i", 0.0691, 0.3289, 0.7667], ["H", "2i", 0.1403, 0.082, 0.4013], ["H", "2i", 0.1395, 0.5614, 0.6744], ["H", "2i", 0.1921, 0.622, 0.9855], ["H", "2i", 0.1969, 0.2814, 0.9193], ["H", "2i", 0.2554, 1.0193, 1.0001], ["H", "2i", 0.2752, 0.9859, 0.8392], ["H", "2i", 0.3333, 0.4538, 0.8602], ["H", "2i", 0.3673, 0.7409, 0.8935], ["H", "2i", 0.3704, 0.8021, 0.0528], ["H", "2i", 0.3766, 0.5951, 0.499], ["O", "2i", 0.1744, 0.4505, 0.1741], ["O", "2i", 0.3118, 0.2281, 0.2137], ["O", "2i", 0.3568, 0.2585, 0.7791], ["O", "2i", 0.3683, 0.4202, 0.6284], ["N", "2i", 0.0385, 0.2732, 0.3328], ["N", "2i", 0.0782, 0.8017, 0.919], ["N", "2i", 0.0817, 0.8465, 0.5072], ["S", "2i", 0.1341, 0.2965, 0.1956], ["Br", "2i", 0.3875, 0.9306, 0.3012]], "relaxed_in": "r²SCAN+rVV10", "starting_structure": "a measured one from the Crystallography Open Database"}, "ground_state": {"method": "r²SCAN+rVV10", "program": "dft", "energy_above_hull_meV_per_atom": 321, "magnetic_order": "none"}, "notes_on_the_results": {"notes": ["Without the coupling, neither edge is a threefold level that lies clear of the other bands, so no split-off energy is given.", "The remaining notes are on the crystal's structure and ground state.", "Its volume ends 7% smaller than in the measured structure from which it began. The calculation leaves out thermal and zero-point expansion."]}, "run_times": {"this_property": ["r²SCAN single point, 2 runs (60 atoms): 8 s (18 k-points) and 24 s (72 k-points) on 16 vCPUs (Intel Xeon).", "r²SCAN single point with band energies, 2 runs (60 atoms, 18 k-points): 14 s (bands at 60 k-points) and 40 s (bands at 84 k-points) on 16 vCPUs.", "r²SCAN+SOC single point with band energies (60 atoms, 18 k-points, with a search for the band edges over many further k-points): 26 s on 16 vCPUs (AMD EPYC).", "Together these used 30 vCPU-minutes."]}}